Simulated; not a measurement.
{"film": "silicon-rich hydrogenated amorphous silicon nitride (SiN:H) with 13% H", "guest": "Sb", "charge": "+1", "method": "Plane-wave PAW DFT in our DFT code, at Γ, in fixed periodic cells with one added atom of the guest. Many starts were proposed by a learned potential, and r²SCAN found every structure here, with a cutoff of 330 eV, coarse grids and a held total spin. Energies are single points at those structures, with a free spin and the program's search for lower electronic states, in r²SCAN, r²SCAN+rVV10 and PBEsol at 570 eV, and in HSE06 and DD-PBE0 at 510 eV. (The cutoffs are smooth, and the program's warnings quote their upper ends, 10% higher.) Another method may prefer another site, spin or path than r²SCAN's. DD-PBE0 is PBE0 with 1/ε∞ of exact exchange, here 0.25. A full shell with a wide gap was tested for a magnetic state only in r²SCAN. There is no spin–orbit coupling, and no thermal or zero-point term. A cell's highest filled and lowest empty Kohn–Sham levels are given where they lie at the guest, shifted for its images, which can put them outside the gap.", "cells": "The film is modelled by 5 periodic cells, with no surface, which were chosen from 12 for a low energy and a wide gap. Each was built from chosen groups, with no dangling bond, by Wooten, Winer and Weaire's bond switching on our own rough springs, at a chosen 2.6 g/cm³, so its chemistry is assumed, and a deposited film has more defects. The learned potential PET-MAD-S 1.6 then relaxed each, with or without a brief anneal, and kept whichever of 50 or more local disturbances lowered it, and r²SCAN+rVV10 relaxed it to zero stress. This record uses 2 of them.", "check_against_measurements": "This film and charge haven't been checked. In the method's main check, which it missed, singly charged ions' barriers in SiO₂ and As₂Se₃ were about a quarter too low. Six looser comparisons were from 56% too low to 31% too high, and four disputed or doubtful measurements were missed by factors of 2 to 9.", "known_errors": "Cells' barriers scatter by a median 21% of their mean. A missed chain leaves a barrier too high, and a missed site too low. Searched twice as hard from another seed, 11 barriers under 2.8 eV moved by a mean of 7% (37% at worst). Higher ones are usually too high: 11 moved by a mean of 12% (39% at worst), mostly downwards. The RPA, at r²SCAN's structures, differed from 113 full shells' barriers by a mean of 4%, and VASP's r²SCAN from 14 barriers by 1%. In cells four times as large, 9 barriers at charge +1 moved by a mean of 1.4%, and 3 other saddles weren't found again. Real films have rarer and deeper traps, and other defects, than a few small cells do.", "film_alone": {"atoms_in_a_cell": {"Si": 52, "N": 56, "H": 16}, "density_g_per_cm3": 2.63, "r²SCAN_permittivity_at_Γ_as_a_median_of_three_cells": {"static": 7.06, "optical": 4.07}, "gap_at_Γ_eV": {"r²SCAN": 2.62, "r²SCAN+rVV10": 2.59, "PBEsol": 2.21, "HSE06": 3.29, "DD-PBE0": 4.03}, "flaws_summed_over_these_cells": {"Si with 3 bonds": 2}}, "definitions": "A cell's barrier is the highest top on the lowest chain of hops found that takes the guest from its lowest site to a site at least 10 Å away, and counts from the lowest site. The search, in r²SCAN, pulled the guest from the low sites in many directions, ran elastic bands between some of them, converged the saddles that mattered, and relaxed to both sides of each. The other methods were run only at the first site and r²SCAN's one or two highest tops, so they can miss their own highest. It's that atom's own barrier, with no field and no other defect. The charge is the whole cell's, and the barrier has no correction for its images. The film's strain energy is that of its atoms as they stand, with the guest taken away, over the untouched film. Its lasting change compares the last site with the first, each emptied and relaxed. Two of the film's atoms count as bonded up to 0.33 Å over their covalent radii's sum, unless both are Si, Ge, B or P and they share two or more N, O or C neighbours. A bond is listed as broken or made only if their distance also changes by over 0.5 Å, and a metal's contacts with metals, Si or Ge aren't listed.", "this_charge's_mean_energy_over_the_stablest_at_mid-gap_eV": {"r²SCAN": 0.0, "HSE06": 0.0}, "mean_barrier_eV": {"r²SCAN": 6.2, "r²SCAN+rVV10": 6.16, "PBEsol": 5.27, "HSE06": 6.18, "DD-PBE0": 6.25}, "methods_spread_percent_of_r²SCAN's": 16, "methods_agree_on_the_cells'_order": true, "rates": {"about": "log₁₀ of the rate a second of such a move, from each method's mean barrier, with an assumed prefactor of 10¹³ a second, no field, and the film and the charge unchanged. An error of 0.2 eV is 1.5 powers of ten at 400 °C.", "100 °C": {"r²SCAN": -70.7, "r²SCAN+rVV10": -70.2, "PBEsol": -58.2, "HSE06": -70.5, "DD-PBE0": -71.4, "r²SCAN's_slowest_and_fastest_cells": [-85.5, -55.9]}, "400 °C": {"r²SCAN": -33.4, "r²SCAN+rVV10": -33.1, "PBEsol": -26.5, "HSE06": -33.3, "DD-PBE0": -33.8, "r²SCAN's_slowest_and_fastest_cells": [-41.6, -25.2]}}, "by_cell": {"cell 1": {"search": "4 paths that a learned potential proposed, 194 pulls (70 of them drawing together atoms of the film that had lost a bond) and 11 bands met 162 sites and 27 converged saddles, in 11,797 force calls, of which the last 7,500 gained little or nothing.", "barrier_eV": {"r²SCAN": 7.29, "r²SCAN+rVV10": 7.25, "PBEsol": 6.17, "HSE06": 7.17, "DD-PBE0": 7.21, "r²SCAN in VASP 6.6.1": 7.32}, "r²SCAN": {"lowest_site": {"film's_bonds_changed": {"broken": {"Si–Si": 1, "Si–H": 1}}, "neighbours_Å": "H 1.71, Si 2.56, Si 2.60", "cell's_moment_μB": 0, "film's_strain_energy_eV": 5.39, "atoms_within_3.6_Å_of_the_guest_xyz": "H -0.68 -0.94 1.25; Si 2.39 -0.60 0.68; Si 0.21 1.94 1.71; H -2.79 -0.66 -0.02; H -2.63 0.72 1.12; H 1.19 1.97 -2.02; N 3.29 0.68 -0.16; N 2.23 -0.77 2.50; N -3.07 -1.58 -0.33; N 1.81 2.60 1.48; N -1.27 2.89 1.59; N -1.23 -2.32 -2.40"}, "highest_top": {"distance_from_the_lowest_site_Å": 7.8, "film's_bonds_changed_since_then": {"broken": {"Si–Si": 1}, "made": {"Si–H": 1, "Si–N": 1}}, "neighbours_Å": "H 1.77, Si 2.53, Si 2.58, Si 2.97", "cell's_moment_μB": 0, "lowest_empty_level": {"over_the_film's_valence_edge_eV": 1.68, "share_on_the_guest": 0.09}, "film's_strain_energy_eV": 8.24, "atoms_within_3.6_Å_of_the_guest_xyz": "H 0.49 1.66 0.39; H 0.17 -1.23 2.18; Si 1.29 -0.46 -2.13; Si -0.54 2.30 -0.99; Si 2.41 0.46 0.80; H 0.81 0.23 2.54; N -1.61 -1.74 -1.46; N 1.58 0.85 2.33; Si -0.14 -2.71 -1.20; H 1.75 0.95 -2.30; Si -3.00 -1.02 -0.59; N -1.59 2.83 0.27; N -0.07 -3.32 0.44; N -3.16 0.75 -0.84; Si -0.03 -2.66 2.07; N -1.36 1.96 -2.48; N 0.86 3.21 -1.24"}, "hops": [{"top_eV": 6.06, "top_is": "the highest point of a pull or a band, as no saddle converged", "neighbours_at_the_top_Å": "H 1.71, H 1.90, N 2.25", "next_site_eV": 2.53, "neighbours_there_Å": "H 1.71, N 2.33, Si 2.54", "guest_moves_Å": 3.1, "film's_largest_move_Å": 2.1}, {"top_eV": 5.83, "neighbours_at_the_top_Å": "H 1.76, N 2.43, N 2.52, Si 3.06", "next_site_eV": 4.5, "neighbours_there_Å": "N 2.27, N 2.42, Si 2.91", "guest_moves_Å": 3.5, "film's_largest_move_Å": 2.0}, {"top_eV": 5.79, "neighbours_at_the_top_Å": "Si 2.46, N 2.57, Si 2.64, Si 2.77, Si 3.09", "next_site_eV": 5.11, "neighbours_there_Å": "Si 2.46, Si 2.49, Si 2.59", "guest_moves_Å": 2.0, "film's_largest_move_Å": 1.2, "lesser_sites_passed": 1}, {"top_eV": 7.29, "neighbours_at_the_top_Å": "H 1.77, Si 2.53, Si 2.58, Si 2.97", "next_site_eV": 4.25, "neighbours_there_Å": "H 1.71, N 2.17, Si 2.56, Si 3.02, Si 3.04", "guest_moves_Å": 3.2, "film's_largest_move_Å": 2.9, "lesser_sites_passed": 2}, {"top_eV": 7.09, "neighbours_at_the_top_Å": "H 1.77, H 1.99, Si 2.49, Si 2.56, Si 2.87", "next_site_eV": 5.62, "neighbours_there_Å": "H 1.77, N 2.17, H 2.28, Si 2.59, Si 2.86", "guest_moves_Å": 3.1, "film's_largest_move_Å": 2.6, "lesser_sites_passed": 1}, {"top_eV": 5.82, "neighbours_at_the_top_Å": "H 1.74, N 2.16, H 2.21, Si 2.53, N 2.62", "next_site_eV": 5.73, "neighbours_there_Å": "H 1.77, H 2.15, N 2.25, Si 2.50, N 2.50, N 2.58", "guest_moves_Å": 1.3, "film's_largest_move_Å": 1.1}], "film's_bonds_changed_at_the_end": {"broken": {"Si–H": 1}, "made": {"Si–H": 1}}, "lasting_change_in_the_film_eV": -0.02}}, "cell 2": {"search": "7 paths that a learned potential proposed, 250 pulls (90 of them drawing together atoms of the film that had lost a bond) and 10 bands met 167 sites and 38 converged saddles, in 13,290 force calls, of which the last 7,608 gained little or nothing.", "barrier_eV": {"r²SCAN": 5.1, "r²SCAN+rVV10": 5.08, "PBEsol": 4.37, "HSE06": 5.2, "DD-PBE0": 5.28}, "r²SCAN": {"lowest_site": {"film's_bonds_changed": {"broken": {"Si–H": 1}}, "neighbours_Å": "H 1.72, N 2.28, Si 2.68", "cell's_moment_μB": 0, "film's_strain_energy_eV": 4.05, "atoms_within_3.6_Å_of_the_guest_xyz": "H 1.45 0.87 0.32; N -0.79 1.30 1.70; H 1.41 0.32 -1.86; H -2.12 -1.49 0.52; H -1.75 1.45 1.37; Si 1.10 -1.85 1.59; H 1.03 2.86 -0.45; H 3.18 -0.36 -0.76; N 0.22 3.30 -0.03; H 0.50 -3.07 -1.30; Si -0.04 2.97 1.60; N 2.75 -1.27 1.64; Si -0.89 0.58 3.32"}, "highest_top": {"distance_from_the_lowest_site_Å": 8.3, "film's_bonds_changed_since_then": {"made": {"Si–H": 1}}, "neighbours_Å": "H 1.91, N 2.19, N 2.44", "cell's_moment_μB": 0, "film's_strain_energy_eV": 2.62, "atoms_within_3.6_Å_of_the_guest_xyz": "H 1.86 -0.27 -0.31; N -0.79 -1.33 1.55; N 0.77 1.37 -1.87; Si 1.35 -0.32 -2.02; Si -0.76 0.19 2.57; N -1.98 1.21 -1.40; N -2.01 1.12 1.56; Si -2.03 -2.13 0.14; Si 1.37 2.55 -0.66; N 0.88 2.69 1.01; Si 0.44 -2.53 1.66; N 1.10 0.61 2.80; Si -2.30 2.04 0.09; N 0.12 -1.24 -2.82; Si -0.78 1.72 -2.56; Si -1.26 -2.05 -2.17; N 1.99 -2.01 2.00; N 0.55 -3.50 0.22"}, "hops": [{"top_eV": 3.89, "neighbours_at_the_top_Å": "N 2.29, Si 2.41, Si 2.47", "next_site_eV": 2.49, "neighbours_there_Å": "N 2.04, Si 2.53, Si 2.54", "guest_moves_Å": 5.2, "film's_largest_move_Å": 2.2, "lesser_sites_passed": 4}, {"top_eV": 3.93, "top_is": "the highest point of a pull or a band, as no saddle converged", "neighbours_at_the_top_Å": "H 2.28, Si 2.45, N 2.52, Si 2.56", "next_site_eV": 0.0, "neighbours_there_Å": "H 1.68, H 1.69, Si 2.57, Si 2.58", "guest_moves_Å": 2.0, "film's_largest_move_Å": 2.3, "lesser_sites_passed": 1}, {"top_eV": 1.44, "neighbours_at_the_top_Å": "H 1.68, H 1.71, Si 2.67", "next_site_eV": 0.0, "neighbours_there_Å": "H 1.68, H 1.69, Si 2.57, Si 2.58", "guest_moves_Å": 0.0, "film's_largest_move_Å": 2.5, "lesser_sites_passed": 1}, {"top_eV": 3.35, "top_is": "the highest point of a pull or a band, as no saddle converged", "neighbours_at_the_top_Å": "N 2.20, N 2.36, N 2.52", "next_site_eV": 1.68, "neighbours_there_Å": "N 2.30, N 2.38, N 2.66, Si 3.00", "guest_moves_Å": 6.3, "film's_largest_move_Å": 2.3, "lesser_sites_passed": 4}, {"top_eV": 5.1, "neighbours_at_the_top_Å": "H 1.91, N 2.19, N 2.44", "next_site_eV": 2.04, "neighbours_there_Å": "N 2.07, N 2.10, N 2.58, Si 2.67", "guest_moves_Å": 4.5, "film's_largest_move_Å": 1.4, "lesser_sites_passed": 3}, {"top_eV": 4.94, "top_is": "the highest point of a pull or a band, as no saddle converged", "neighbours_at_the_top_Å": "N 2.12, Si 2.52, N 2.59, Si 2.66, Si 2.88", "next_site_eV": 3.85, "neighbours_there_Å": "H 1.79, N 2.04, H 2.14, Si 2.58, Si 2.59, Si 3.03", "guest_moves_Å": 2.8, "film's_largest_move_Å": 1.9, "lesser_sites_passed": 1}], "film's_bonds_changed_at_the_end": {"broken": {"Si–N": 2, "Si–H": 1}, "made": {"Si–H": 2, "Si–N": 2}}, "lasting_change_in_the_film_eV": 0.0}}}, "run_times": ["further relaxations at one charge, in r²SCAN at the searches' cutoff, in our DFT code, 2 runs (125 atoms): 70 to 84 s each on one H100.", "a stretch of the search for hops, in r²SCAN at the searches' cutoff, in our DFT code, 4 runs (125 atoms): 429 to 829 s each on one H100.", "searches for saddles and their ends with a learned potential, and not DFT, 4 runs (125 atoms): 126 to 347 s each on one shared H100.", "saddles from proposed paths, in r²SCAN at the searches' cutoff, in our DFT code, 2 runs (125 atoms): 119 to 269 s each on one H100.", "bands that could complete a lower chain, in r²SCAN at the searches' cutoff, in our DFT code (125 atoms): 32 s on one H100.", "single points in r²SCAN, with the search for lower states, in our DFT code, 7 runs (124 to 125 atoms): 171 to 669 s each on 8 vCPUs (AMD EPYC 9755).", "single points in r²SCAN, then r²SCAN+rVV10, then PBEsol, with the search for lower states, in our DFT code, 5 runs (125 atoms): 138 to 409 s each on 8 vCPUs (AMD EPYC 9755).", "single points in HSE06, then DD-PBE0, with the search for lower states, in our DFT code, 5 runs (125 atoms): 27 to 37 s each on one H100.", "relaxations of the film with the guest taken out, in r²SCAN at the searches' cutoff, in our DFT code, 2 runs (124 atoms): 343 to 400 s each on 4 vCPUs (AMD EPYC 9755)."]}